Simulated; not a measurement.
{"formula": "Sr5Co", "space_group": "Pnma", "property": "magnetic ground state among collinear orders", "method": {"name": "r²SCAN", "program": "dft", "known_error": "On metals of V to Ni other than oxides and halides in our tests, it told rightly whether a magnet has a net moment or is an antiferromagnet in 82 of 96, made strong magnets' net moments 14% too large on average, and gave moments to 13 of 22 that have no magnetic order. Its competing phases and elements may have used any of our builds. Put on one zero, their energies agreed within 0.13 meV per atom in nine of ten, but about one magnetic run in fifty ended in another state."}, "notes": ["The moments are spins alone, and a site's is that within a sphere whose radius is about 0.4 of its atom's shortest bond.", "r²SCAN puts the magnetic metals Cr, Fe and Co too low in energy beside many of their compounds, so one that has been made can seem unstable, most of all where that element is among its competing phases.", "Plain r²SCAN's moments in the antiferromagnetic metals that we tested were about right where the measured ones are large, but 1 to 2 μB too high where those are about 2 μB or less. Plain r²SCAN also gives moments, small or large, to many metals that have no magnetic order."], "caution": "Some of these results are doubtful; see the notes after them.", "structure": {"cell": {"a": 8.257, "b": 18.016, "c": 7.546}, "sites": [["Sr", "4c", 0.0972, 0.25, 0.1571], ["Sr", "8d", 0.0436, 0.644, 0.3294], ["Sr", "8d", 0.1847, 0.5593, 0.8479], ["Co", "4c", 0.2577, 0.25, 0.5456]], "relaxed_in": "r²SCAN", "starting_structure": "a guess, made by putting other elements into a known structure and scaling its cell"}, "values": {"magnetic_order": "antiferromagnetic", "kind_of_order_is_decided_in_this_method": true, "net_moment_μB_per_formula_unit": 0.0, "site_moments_μB": {"Co": [1.96, -1.96]}}, "ground_state": {"method": "r²SCAN", "program": "dft", "energy_above_hull_meV_per_atom": 180}, "notes_on_the_results": {"notes": ["By their coarse meshes of k-points, the list's energies can be several meV off.", "Spins are parallel out to 8.26 Å, and opposed in half of the Co–Co pairs at 9.77 Å and in half at 9.88 Å. The spins form (010) layers 9.0 Å apart, two up and two down.", "This is the lowest state found from 12 collinear starts. The list's distances and energies, per Co, are from rougher runs with fewer k-points, on the structure relaxed from parallel spins. With the two compared states relaxed and with the full k-points, this state lies 5.9 meV per Co below parallel spins. The list leaves out further states, from +43 up.", "In its magnetic order, a distortion strains the crystal by up to 0.7% and shifts atoms by up to 0.03 Å, which is averaged out in the structure that is given."]}}